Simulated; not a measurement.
{"formula": "TmCrTeO6", "space_group": "P-31c", "property": "magnetic ground state among collinear orders", "method": {"name": "r²SCAN+U (U = 1 eV on Cr)", "program": "our DFT code", "known_error": "On oxides and halides with a U in our tests, it told rightly whether a magnet has a net moment or is an antiferromagnet in 158 of 184, missed measured ordered moments by 0.3 μB on average, and gave an order to 10 of 11 that really have none. Its competing phases and elements may have used one too. Put on one zero, their energies agreed within 0.13 meV per atom in nine of ten, but about one magnetic run in fifty ended in another state."}, "notes": ["The moments are spins alone, and a site's is that within a sphere whose radius is about 0.4 of its atom's shortest bond.", "The values with spin–orbit coupling rest on a further run, with no atom moved and the spins started along c. All the others leave it out. That run, and the one without it on the same k-points, are VASP's in r²SCAN+U, since our DFT code can't add it with our PAW files that hold 4f electrons in the core. VASP's hold them there too.", "Tm is calculated as trivalent, with its 4f electrons held in the core, so their moment and levels are left out. Its PAW file is pslibrary's, regenerated with an added f projector that was set by agreement with VASP.", "Tm's empty 4f level may really lie below the conduction band, and narrow the gap.", "In our tests on oxides, the gap in r²SCAN with a U missed measured ones by 0.5 eV on average, and was about as often too wide as too narrow.", "The ground state's values with spin–orbit coupling are our DFT code's without it, plus the changes that VASP finds in r²SCAN+U, since our DFT code can't add it with our PAW files that hold 4f electrons in the core."], "caution": "Some of these results are doubtful; see the notes after them.", "values": {"magnetic_order_without_4f_moments": "antiferromagnetic", "kind_of_order_is_decided_in_this_method": true, "net_moment_without_4f_moments_μB_per_formula_unit": 0.0, "site_moments_without_4f_moments_μB": {"Cr": [2.42, -2.42]}, "with_spin_orbit": {"sizes_of_spin_moments_without_4f_moments_μB": {"Cr": 2.42}}, "without_it_on_the_same_k_points": {"sizes_of_spin_moments_without_4f_moments_μB": {"Cr": 2.43}}, "list_of_orders": [{"order": "the ground state's order (spins opposed in 2/3 of the Cr–Cr pairs at 5.10 Å and 1/3 at 5.60 Å)", "energy_meV_per_magnetic_atom": -5.7}, {"order": "spins opposed in 2/3 of the Cr–Cr pairs at 5.10 Å and half at 5.60 Å", "energy_meV_per_magnetic_atom": -5.6}, {"order": "spins opposed in 2/3 of the Cr–Cr pairs at 5.10 Å and 2/3 at 5.60 Å", "energy_meV_per_magnetic_atom": -5.6}, {"order": "parallel spins", "energy_meV_per_magnetic_atom": 0}]}, "structure": {"cell": {"a": 5.102, "c": 9.535}, "sites": [["Tm", "2b", 0, 0, 0], ["Cr", "2c", "1/3", "2/3", 0.25], ["Te", "2d", "2/3", "1/3", 0.25], ["O", "12i", 0.009, 0.3621, 0.6384]], "relaxed_in": "r²SCAN+U (U = 1 eV on Cr)", "starting_structure": "a calculated one from the Materials Project"}, "ground_state": {"method": "r²SCAN+U", "program": "our DFT code", "energy_above_hull_meV_per_atom": 0}, "notes_on_the_results": {"notes": ["By their coarse meshes of k-points, the list's energies can be several meV off.", "Learned potentials relaxed some other structures of this formula and put them higher, and DFT didn't calculate them, so one may still be lower.", "Spins are opposed in 2/3 of the Cr–Cr pairs at 5.10 Å and in 1/3 at 5.60 Å. The spins form (100) layers 1.5 to 2.9 Å apart, two up and two down.", "This is the lowest state found from seven collinear starts. The list's distances and energies, per Cr, are from rougher runs with fewer k-points, on the structure relaxed from parallel spins. With the full k-points, and relaxed only where that promised a gain, this state lies 5.7 meV per Cr below parallel spins. Relaxing this order promised next to no gain, so its structure is the one to which the parallel start relaxed. The list leaves out further states, from +0.1 up."]}}